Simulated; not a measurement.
{"material": "amorphous Hf₀.₅Zr₀.₅O₁.₇₁N₀.₁₉ on Si", "family": "amorphous insulators on silicon, germanium and other cubic channels", "design": {"channel": "Si", "host": "Hf", "guest": "Zr", "share": 0.5, "nitrogen": 0.1}, "what": "one cell of amorphous Hf₀.₅Zr₀.₅O₁.₇₁N₀.₁₉", "formula": "Hf17Zr17N6O59", "method": "Quenched from the melt with the learned potential PET-MAD, which also gave the vibrations, and relaxed with its cell in r²SCAN (our DFT code). The gap with vibrations is from one snapshot, so its difference from the gap at rest is noisy. A gap is at Γ. It passes over one filled level for every 20 anions, and up to as many empty ones that are spread over fewer than ten atoms. The optical permittivity is from r²SCAN in VASP.", "check_against_measurements": {"summary": "This method failed its check, against internal photoemission from one group on 12 channels and photoemission from seven groups on silicon. Between channels, a change in the insulator's conduction edge over the channel's valence edge was 0.68 eV off (root mean square), where 0.5 was allowed and predicting no change gives 0.70. A change of insulator was 0.69 eV off for electrons, against 0.64, and 0.87 for holes, against 0.92. Without silica, both were about twice as far off as predicting no change. Against internal photoemission, the conduction edges of insulators other than silica lay 0.5 eV too low on silicon, on average, and 0.5 eV too high on germanium. Barriers for holes were 0.7 eV too high on average, and Al₂O₃'s and HfO₂'s on silicon 0.9 to 2.3 eV too high. Nine of the alloy channels weren't compared, SiGe among them. The channel's gap, which the barrier for electrons subtracts, is unchecked, as are the density, the permittivity and the bonds.", "properties": {}}, "caveats": ["By our own rule, a cell is partly crystallised if its cations' strongest Bragg peak is over half a perfect crystal's. Glassy ones have 0.15 to 0.4 of it, and some lie between.", "The hybrid's gaps of these glasses can miss those of real films by about 2 eV either way. Silica's is 9.9 eV against a measured 8.9 (Afanas'ev and Stesmans, 2000)."], "quench_ps": 13.8, "partly_crystallised": true, "density_g_cm3": 7.369, "optical_permittivity_zz": 4.668, "gap_ev": {"r2scan": 3.619, "hse06": 4.532, "dielectric_dependent_pbe0": 4.986, "dielectric_dependent_pbe0_with_vibrations": 4.754}, "cations": {"Hf": {"anions_around": 6.529, "median_bond_angstrom": 2.129}, "Zr": {"anions_around": 6.588, "median_bond_angstrom": 2.166}}, "largest_force_left_ev_angstrom": 0.062, "structure_from_learned_potential": {"lattice_angstrom": [[10.852, 0.0, 0.0], [0.0, 10.852, 0.0], [0.0, 0.0, 10.852]], "sites_fractional": [["Hf", 0.3013, 0.886, 0.6127], ["Hf", 0.5751, 0.8997, 0.4698], ["Hf", 0.7979, 0.1936, 0.8581], ["Zr", 0.0973, 0.1825, 0.703], ["Zr", 0.3265, 0.6499, 0.0506], ["O", 0.0811, 0.3249, 0.5764], ["O", 0.4279, 0.1159, 0.8907], ["Hf", 0.2196, 0.1848, 0.2087], ["O", 0.8454, 0.4003, 0.5767], ["O", 0.4697, 0.6359, 0.9444], ["O", 0.9386, 0.0794, 0.7741], ["O", 0.2261, 0.9985, 0.1087], ["O", 0.1673, 0.5517, 0.3857], ["Hf", 0.5679, 0.6403, 0.2412], ["O", 0.8242, 0.2476, 0.0351], ["O", 0.8319, 0.6471, 0.6102], ["O", 0.94, 0.8972, 0.482], ["O", 0.48, 0.4475, 0.7483], ["Zr", 0.7864, 0.5453, 0.4528], ["O", 0.3952, 0.8605, 0.4116], ["O", 0.9997, 0.9698, 0.259], ["O", 0.3415, 0.7032, 0.5826], ["Hf", 0.837, 0.8513, 0.321], ["O", 0.5504, 0.0075, 0.319], ["Zr", 0.4504, 0.3327, 0.1403], ["N", 0.6804, 0.0563, 0.9033], ["Zr", 0.8356, 0.6657, 0.0314], ["Zr", 0.9139, 0.4762, 0.7311], ["O", 0.7592, 0.0036, 0.1829], ["O", 0.624, 0.2881, 0.2025], ["O", 0.6221, 0.4801, 0.5346], ["O", 0.3903, 0.9033, 0.7808], ["O", 0.6963, 0.5262, 0.0526], ["O", 0.0502, 0.5803, 0.6745], ["N", 0.4926, 0.2148, 0.6837], ["Zr", 0.5982, 0.5192, 0.884], ["Zr", 0.0864, 0.8509, 0.107], ["O", 0.2343, 0.804, 0.9833], ["O", 0.5832, 0.65, 0.7192], ["O", 0.4622, 0.9887, 0.5832], ["Zr", 0.0217, 0.7394, 0.5842], ["O", 0.2494, 0.0319, 0.3318], ["O", 0.7239, 0.3579, 0.7916], ["O", 0.9316, 0.755, 0.1812], ["Hf", 0.8334, 0.0013, 0.61], ["Hf", 0.0192, 0.5911, 0.2608], ["Zr", 0.4009, 0.2926, 0.831], ["O", 0.8051, 0.5879, 0.8445], ["Zr", 0.3918, 0.9604, 0.2331], ["O", 0.67, 0.8954, 0.6454], ["O", 0.979, 0.9861, 0.0104], ["Hf", 0.0916, 0.0275, 0.4267], ["O", 0.1363, 0.8303, 0.7072], ["O", 0.8522, 0.2167, 0.2743], ["O", 0.9233, 0.6843, 0.3963], ["O", 0.1636, 0.8176, 0.4676], ["O", 0.1674, 0.0409, 0.8438], ["Zr", 0.5419, 0.0487, 0.7502], ["Zr", 0.9367, 0.1207, 0.1315], ["O", 0.7254, 0.7974, 0.9192], ["N", 0.0722, 0.2383, 0.0983], ["N", 0.9183, 0.446, 0.3422], ["O", 0.9011, 0.8501, 0.7106], ["O", 0.9943, 0.7643, 0.9532], ["O", 0.7428, 0.9953, 0.4345], ["Hf", 0.6786, 0.1458, 0.3055], ["Zr", 0.8045, 0.4014, 0.1699], ["Hf", 0.3181, 0.9748, 0.9367], ["O", 0.3037, 0.3387, 0.2793], ["O", 0.4605, 0.6121, 0.3985], ["O", 0.3445, 0.4213, 0.5464], ["O", 0.6958, 0.518, 0.2898], ["O", 0.2144, 0.2949, 0.8005], ["N", 0.0976, 0.2141, 0.3618], ["O", 0.4443, 0.5227, 0.1624], ["O", 0.2043, 0.522, 0.0087], ["O", 0.6952, 0.7604, 0.154], ["O", 0.411, 0.1462, 0.1853], ["Hf", 0.2965, 0.7033, 0.3749], ["Hf", 0.7343, 0.7425, 0.7406], ["Hf", 0.9284, 0.2827, 0.4405], ["Zr", 0.1302, 0.3587, 0.9695], ["O", 0.4027, 0.7552, 0.2087], ["O", 0.476, 0.9295, 0.0548], ["O", 0.9578, 0.1233, 0.5436], ["O", 0.9803, 0.3261, 0.8276], ["N", 0.9403, 0.5176, 0.1009], ["O", 0.6781, 0.7546, 0.3956], ["Hf", 0.6586, 0.9277, 0.0367], ["Hf", 0.027, 0.9126, 0.839], ["O", 0.7251, 0.1399, 0.6759], ["Hf", 0.46, 0.5581, 0.5911], ["O", 0.1884, 0.0533, 0.5917], ["Zr", 0.64, 0.3102, 0.6227], ["Zr", 0.2097, 0.3781, 0.4399], ["O", 0.5194, 0.3647, 0.9651], ["O", 0.1718, 0.7123, 0.2139], ["O", 0.7116, 0.245, 0.4557], ["O", 0.2986, 0.2889, 0.027]]}, "structure_after_r2scan": {"lattice_angstrom": [[10.77, 0.048, 0.022], [0.048, 10.78, -0.088], [0.022, -0.088, 10.895]], "sites_fractional": [["Hf", 0.3027, 0.8917, 0.6104], ["Hf", 0.5773, 0.8965, 0.4693], ["Hf", 0.7934, 0.199, 0.853], ["Zr", 0.0962, 0.1872, 0.71], ["Zr", 0.333, 0.652, 0.0519], ["O", 0.0818, 0.3303, 0.5841], ["O", 0.4268, 0.1199, 0.9], ["Hf", 0.2223, 0.1887, 0.2119], ["O", 0.8385, 0.3896, 0.5631], ["O", 0.481, 0.6409, 0.952], ["O", 0.9363, 0.0822, 0.77], ["O", 0.2345, 0.0069, 0.1093], ["O", 0.1697, 0.5539, 0.3913], ["Hf", 0.5725, 0.6459, 0.2463], ["O", 0.8261, 0.2434, 0.032], ["O", 0.8339, 0.6434, 0.6071], ["O", 0.9371, 0.8954, 0.4816], ["O", 0.4737, 0.4507, 0.7517], ["Zr", 0.7849, 0.5458, 0.4479], ["O", 0.3918, 0.8651, 0.4154], ["O", 0.9974, 0.9687, 0.2599], ["O", 0.3387, 0.7062, 0.5831], ["Hf", 0.8337, 0.8497, 0.3132], ["O", 0.5662, 0.9666, 0.2981], ["Zr", 0.4521, 0.3397, 0.1444], ["N", 0.6824, 0.0529, 0.8986], ["Zr", 0.8458, 0.6591, 0.0258], ["Zr", 0.9165, 0.471, 0.7155], ["O", 0.7617, 0.0053, 0.1715], ["O", 0.6314, 0.2952, 0.1852], ["O", 0.6231, 0.4855, 0.5363], ["O", 0.3922, 0.9069, 0.7785], ["O", 0.7083, 0.5226, 0.0475], ["O", 0.0526, 0.5793, 0.6671], ["N", 0.4783, 0.2145, 0.6955], ["Zr", 0.604, 0.5166, 0.8814], ["Zr", 0.0884, 0.8514, 0.1054], ["O", 0.2355, 0.8061, 0.9843], ["O", 0.586, 0.6503, 0.7236], ["O", 0.4651, 0.9929, 0.5816], ["Zr", 0.0226, 0.7398, 0.5807], ["O", 0.2483, 0.0314, 0.3298], ["O", 0.7168, 0.361, 0.7876], ["O", 0.9394, 0.7497, 0.1767], ["Hf", 0.83, 0.0031, 0.6057], ["Hf", 0.0259, 0.5879, 0.2585], ["Zr", 0.3925, 0.2976, 0.8428], ["O", 0.8163, 0.5858, 0.8388], ["Zr", 0.3932, 0.9577, 0.2335], ["O", 0.6713, 0.8913, 0.6437], ["O", 0.9887, 0.9903, 0.0123], ["Hf", 0.0919, 0.023, 0.429], ["O", 0.1368, 0.8313, 0.7044], ["O", 0.8344, 0.2125, 0.2886], ["O", 0.9243, 0.6842, 0.3898], ["O", 0.1628, 0.8238, 0.4654], ["O", 0.1673, 0.0428, 0.8423], ["Zr", 0.5384, 0.0486, 0.7528], ["Zr", 0.9283, 0.1182, 0.1365], ["O", 0.7295, 0.7914, 0.9215], ["N", 0.0651, 0.244, 0.1153], ["N", 0.9199, 0.4454, 0.3336], ["O", 0.9016, 0.8511, 0.7096], ["O", 0.9973, 0.7666, 0.9501], ["O", 0.7384, 0.9973, 0.4322], ["Hf", 0.6449, 0.1441, 0.2932], ["Zr", 0.807, 0.3963, 0.1681], ["Hf", 0.3193, 0.9773, 0.9369], ["O", 0.3081, 0.3416, 0.2864], ["O", 0.4649, 0.6185, 0.403], ["O", 0.3591, 0.4175, 0.5462], ["O", 0.6941, 0.5138, 0.2867], ["O", 0.2046, 0.2975, 0.8172], ["N", 0.1072, 0.217, 0.368], ["O", 0.4472, 0.5273, 0.1685], ["O", 0.2194, 0.5166, 0.009], ["O", 0.706, 0.7609, 0.1607], ["O", 0.4431, 0.1479, 0.2143], ["Hf", 0.2989, 0.7047, 0.3755], ["Hf", 0.7393, 0.7418, 0.7413], ["Hf", 0.9405, 0.2829, 0.4318], ["Zr", 0.1113, 0.3676, 0.986], ["O", 0.408, 0.7576, 0.211], ["O", 0.4751, 0.9278, 0.0508], ["O", 0.9529, 0.1253, 0.5366], ["O", 0.9717, 0.3264, 0.8274], ["N", 0.9578, 0.509, 0.0907], ["O", 0.6819, 0.7459, 0.4], ["Hf", 0.6589, 0.9262, 0.0329], ["Hf", 0.0275, 0.9142, 0.8367], ["O", 0.7177, 0.145, 0.6691], ["Hf", 0.4622, 0.5639, 0.5967], ["O", 0.1863, 0.0554, 0.5924], ["Zr", 0.6167, 0.3071, 0.6154], ["Zr", 0.2177, 0.3802, 0.4474], ["O", 0.5149, 0.3711, 0.9681], ["O", 0.1786, 0.7109, 0.2129], ["O", 0.6165, 0.2278, 0.4473], ["O", 0.2953, 0.282, 0.0461]]}, "run_times": ["r²SCAN and HSE06 on the channel's crystal in our DFT code (8 atoms): 26 s on 16 vCPUs (Intel Xeon).", "melt, quench and vibrations of the glass with PET-MAD, 6 runs (99 atoms): 913 to 2,389 s each on 4 vCPUs (AMD EPYC, Intel Xeon).", "r²SCAN relaxation of the glass in our DFT code, 6 runs (99 atoms): 178 to 610 s each on 16 vCPUs (Intel Xeon).", "levels of the glass in our DFT code, once with HSE06 and twice with dielectric-dependent PBE0, 6 runs (99 atoms): 324 to 1,142 s each on 16 vCPUs (AMD EPYC, Intel Xeon).", "melt and quench of the insulator on the channel with PET-MAD, 10 runs (214 atoms): 568 to 1,308 s each on 16 vCPUs (AMD EPYC, Intel Xeon).", "r²SCAN relaxation of the stack in our DFT code, 10 runs (214 atoms): 130 to 380 s each on 16 vCPUs (AMD EPYC, Intel Xeon)."]}